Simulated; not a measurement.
{"formula": "BaCaO2", "space_group": "Pnma", "property": "point defect", "of": {"defect": "La on Ca's site"}, "method": {"name": "r²SCAN supercell at one k-point, searched from several starting structures in PBEsol, corrected for its size, and set against HSE06's band edges", "program": "VASP 6.6.1, with our DFT code for the band edges and the permittivity, and pydefect 0.10.1 for the correction"}, "notes": ["Charges from +1 to −1 were calculated, in a supercell of 64 atoms whose images lie 9.7 Å apart. There, at one mean-value k-point, away from Γ, VASP relaxed ten defect structures with PBEsol, and then, with r²SCAN, the best at each charge that the defect held. A relaxation stops, often at its first step in the second functional, once it is predicted to gain under 4 meV more in the first or 8 meV in the second, and that gain is counted. One that runs out of steps may have up to 50 meV left. The size correction (after Kumagai and Oba) uses a static permittivity of 15.0 to 18.8 by axis.", "The remaining notes are on the crystal's structure and ground state.", "The gap in r²SCAN is typically 20 to 30% too narrow, by our tests."], "caution": "Some of these results are doubtful; see the notes after them.", "values": {"host_band_gap_eV": 4.27, "stable_charges": [1, 0], "further_charges_may_be_stable": true, "transition_levels": [{"charges": "+1/0", "above_valence_band_eV": null, "below_conduction_band_eV": null}], "formation_energy_with_fermi_level_at_valence_band_top_eV": {"+1": -3.24, "0": null}, "formation_energy_with_fermi_level_in_mid_gap_eV": -1.11, "growth_for_these_energies": {"favours_the_defect": "most", "chemical_potentials_from_elements_at_0_K_eV": {"La": -1.06, "Ca": -0.98}, "in_equilibrium_with": ["the phases into which the crystal would decompose, in its place", "solid BaO from the Materials Project", "solid CaO from the Materials Project", "solid Ba₂O from our own calculations", "solid BaLa₂O₄ from the Materials Project"]}, "unpaired_electrons": {"+1": 0, "0": 1}}, "structure": {"cell": {"a": 6.256, "b": 3.713, "c": 12.127}, "sites": [["Ba", "4c", 0.0896, 0.25, 0.1421], ["Ca", "4c", 0.413, 0.25, 0.8926], ["O", "4c", 0.1561, 0.25, 0.752], ["O", "4c", 0.2158, 0.25, 0.4817]], "relaxed_in": "r²SCAN", "starting_structure": "a calculated one from the Materials Project"}, "ground_state": {"method": "r²SCAN", "program": "our DFT code", "energy_above_hull_meV_per_atom": 59, "magnetic_order": "none"}, "notes_on_the_results": {"notes": ["Aligned by the mean electrostatic potential, HSE06's valence-band top lies 0.72 eV below r²SCAN's, and its conduction-band bottom 0.33 eV above r²SCAN's, whose gap is 3.22 eV with the supercell's settings. Unless it is said below, a deep level stays put while those edges move, so its depth changes by that edge's shift.", "It isn't known whether the defect can turn negative.", "At a charge of +1, it has 5 O at 2.32 to 2.45 Å, where Ca had 5 O at 2.29 to 2.43 Å. At a charge of 0 the defect has the localised electron. 30% of its orbital is on one La, with 22% in all on two Ba and 6% on one Ca nearby. The La's 5 bonds to O, of 2.32 to 2.45 Å, lengthen by between 0.00 and 0.09 Å.", "These energies put the crystal 59 meV per atom above its competing phases of other formulas, so it is taken as level with them, which narrows the chemical potentials' range or fixes them.", "The following capture's numbers are only for information, and aren't settled, since the energy of one of its two charges isn't. At a charge of 0 the defect can capture a hole from the valence-band top, which frees 3.87 eV. The atoms then move, by 1.7 amu^½ Å in mass-weighted distance, and give 0.62 eV to phonons, so the emission peaks at 3.25 eV. Of that relaxation, 0.33 eV is the correction for the cell's size, mostly for the ions' polarisation beyond it. The motion and its forces are only those within the cell. By the forces that set off that motion, the phonons' mean energy is 49 meV, and so the Huang–Rhys factor is 13. That makes the band 0.41 eV wide at half its height in the cold, and 0.48 eV at 300 K. The two states' parabolas cross 4.2 eV up, which is the classical barrier to capture without light. Any error in HSE06's gap passes into these energies.", "Where La has a partly filled d or f shell, its levels are less sure, since r²SCAN misplaces such a shell. At a charge of −1 the extra electrons spread widely from each of the search's usual starting structures that settled in PBEsol, whose conduction band lies too low. So four distorted starting structures were relaxed again at a k-point where that band lies 0.46 eV higher. None gave a settled structure with those electrons localised in the gap. A DX centre isn't ruled out.", "At a charge of 0 the electron settles on La, whose empty 4f levels r²SCAN puts too low, so that charge's energy and levels aren't settled.", "These numbers aren't settled, and are only for information. With the Fermi level at the valence-band top, the formation energy came out at 0.63 eV at a charge of 0 and 5.71 eV at −1. A localised carrier's energy is from an orbital of the distorted cell without it, and moves with its band edge from r²SCAN to HSE06. Counted from the valence-band top, the runs put the level (+1/0) at 3.87 eV.", "O₂ is taken as no richer than at 1000 K and 1 bar, and all else is at 0 K. With the Fermi level less than 3.24 eV above the valence-band top its energy is below zero, so it would form until it had pushed the Fermi level back. No growth is in equilibrium with so unstable a crystal. Its own atoms' chemical potentials are on average 0.06 eV higher than those that are used, and one element's may be many times that, which would shift the formation energies, but not the levels.", "Only the nearest neighbours are listed, so longer bonds may be left out. HSE06 often makes so wide a gap too narrow, by a few tenths of an eV or, in the widest, by over 2 eV, so levels may lie further from one edge or both than is given, and one just inside the true gap may be missed. The edges' error also passes into the formation energies of charged states, and of those with a shallow or localised carrier."], "on_the_method": {"known_error": "Twenty donors' levels were 0.15 eV from measured ones on average, but the seven deeper than 0.1 eV were 0.4 off and the worst 1.4; formation energies were 0.5 eV off for Schottky and Frenkel pairs, nearly all in halides, and a like calculation of neutral oxygen vacancies was 0.8 eV off."}}, "run_times": {"this_property": ["Our DFT code, r²SCAN single point (16 atoms, 30 k-points): 11 s on 4 vCPUs (AMD EPYC).", "Our DFT code, HSE06 single point with band energies (16 atoms, 30 k-points, bands at 1 k-point): 40 s on 16 vCPUs (AMD EPYC).", "Our DFT code, r²SCAN single point with band energies (16 atoms, 64 k-points, bands at 4 k-points): 14 s on 4 vCPUs (AMD EPYC).", "Our DFT code, r²SCAN DFPT Γ-point phonons, permittivity and Born charges with their ground state (16 atoms, 30 k-points, further k-points of its own for the field's response): 34 s on 16 vCPUs (AMD EPYC).", "pydefect, finite-size charge corrections, 18 runs: 2 to 6 s each on 4 vCPUs, summing to 57 s.", "Its runs, timed or not, include those on the perfect crystal, and any on an element, but not those behind its hull of competing phases."]}}